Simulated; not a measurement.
{"formula": "Nd3Si2S8I", "space_group": "C2/c", "property": "Bader charges", "method": {"name": "r²SCAN, with Bader's analysis of the density", "program": "our DFT code", "known_error": "In our tests on ten compounds of lanthanides with 4f in the core, our DFT code's charge on the lanthanide was 0.03 to 0.08 e higher than VASP's, and no other element's differed by more."}, "notes": ["A Bader charge is not an oxidation state: in a salt it's usually smaller, and in an alloy it also counts how the atoms share the space.", "Our own script averages the atoms' charges, and gives any maximum of the density on a bond between two like atoms of a non-metal or metalloid to those atoms.", "The values leave out spin–orbit coupling.", "The remaining notes are on the crystal's structure and ground state.", "Nd is calculated as trivalent, with its 4f electrons held in the core, so their moment and levels are left out. Its PAW file is pslibrary's, regenerated with an added f projector that was set by agreement with VASP.", "The gap in r²SCAN is usually too narrow, but the 4f levels that are left out, above all Pr's and Tb's, can really lie inside a wide gap, and make the real one narrower still.", "The ground state's values with spin–orbit coupling are our DFT code's without it, plus the changes that VASP finds in r²SCAN, since our DFT code can't add it with our PAW files that hold 4f electrons in the core."], "structure": {"cell": {"a": 15.977, "b": 7.849, "c": 10.867, "beta": 97.9}, "sites": [["Nd", "4e", 0, 0.098, 0.25], ["Nd", "8f", 0.1986, 0.6227, 0.1818], ["Si", "8f", 0.1598, 0.0368, 0.0293], ["S", "8f", 0.0685, 0.1542, 0.5432], ["S", "8f", 0.1452, 0.2448, 0.1471], ["S", "8f", 0.1494, 0.099, 0.8387], ["S", "8f", 0.2184, 0.431, 0.4148], ["I", "4e", 0, 0.5134, 0.25]], "relaxed_in": "r²SCAN", "starting_structure": "a measured one from the Crystallography Open Database"}, "values": {"mean_charges_e": {"Nd": 2.01, "Si": 2.73, "S": -1.36, "I": -0.61}, "mean_basin_volumes_Å3": {"Nd": 19.2, "Si": 5.2, "S": 27.9, "I": 45.5}}, "ground_state": {"method": "r²SCAN", "program": "our DFT code", "energy_above_hull_meV_per_atom": 0, "magnetic_order_without_4f_moments": "none"}, "run_times": {"this_property": ["Our DFT code, r²SCAN single point with Bader charges (28 atoms, 64 k-points): 19 s on 16 vCPUs (AMD EPYC)."]}}